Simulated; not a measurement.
{"formula": "BaMg2P2", "space_group": "P-3m1", "property": "point defect", "of": {"defect": "Mg vacancy"}, "method": {"name": "r²SCAN+rVV10 supercell at one k-point, searched from several starting structures in PBEsol, corrected for its size, and set against HSE06's band edges", "program": "VASP 6.6.1, with our DFT code for the band edges and the permittivity, and pydefect 0.10.1 for the correction", "known_error": "This sort of defect wasn't checked systematically, but donors' levels deeper than 0.1 eV were 0.4 eV from measured ones on average, and anion vacancies' 0.6 eV, and localised holes were up to 0.8 eV too deep; formation energies were 0.5 eV off for Schottky and Frenkel pairs, nearly all in halides, and a like calculation of neutral oxygen vacancies was 0.8 eV off."}, "notes": ["Charges from +4 to −2 were calculated, in a supercell of 50 atoms whose images lie 10.7 Å apart. There, at one mean-value k-point, away from Γ, VASP relaxed 32 defect structures with PBEsol, and then, with r²SCAN+rVV10, the best at each charge that the defect held. A relaxation stops, often at its first step in the second functional, once it is predicted to gain under 4 meV more in the first or 8 meV in the second, and that gain is counted. One that runs out of steps may have up to 50 meV left. The size correction (after Kumagai and Oba) uses a static permittivity of 13.3 to 15.6 by axis.", "At a charge of 0 or above, the vacancy's holes can bond the anions around it in many ways. So further starting structures brought those anions together, or moved one towards the empty site. The most promising new structures, if any, were also relaxed in r²SCAN+rVV10, and count where it finds them clearly lower. A still lower one isn't ruled out.", "The remaining notes are on the crystal's structure and ground state.", "The gap in r²SCAN+rVV10 is typically 20 to 30% too narrow, by our tests."], "caution": "Some of these results are doubtful; see the notes after them.", "structure": {"cell": {"a": 4.354, "c": 7.581}, "sites": [["Ba", "1a", 0, 0, 0], ["Mg", "2d", "1/3", "2/3", 0.3772], ["P", "2d", "1/3", "2/3", 0.7231]], "relaxed_in": "r²SCAN+rVV10", "starting_structure": "a calculated one from the Materials Project"}, "values": {"host_band_gap_eV": 1.79, "stable_charges": null, "transition_levels": [{"charges": "0/-1", "above_valence_band_eV": null, "below_conduction_band_eV": null}, {"charges": "-1/-2", "above_valence_band_eV": 0.76, "below_conduction_band_eV": 1.02, "kind": "hole localised at the defect"}], "formation_energy_with_fermi_level_at_valence_band_top_eV": {"0": null, "-1": 3.25, "-2": 4.02}, "formation_energy_with_fermi_level_in_mid_gap_eV": 2.23, "growth_for_these_energies": {"favours_the_defect": "most", "chemical_potentials_from_elements_at_0_K_eV": {"Mg": -1.31}, "in_equilibrium_with": ["solid BaP₂ from the Materials Project"]}, "opposite_growth": {"chemical_potentials_from_elements_at_0_K_eV": {"Mg": 0.0}, "in_equilibrium_with": ["elemental Mg"], "adds_to_formation_energy_eV": 1.31}, "unpaired_electrons": {"-1": 1, "-2": 0}, "capture_of_a_carrier": {"charge_before": -1, "captures": "electron", "zero_phonon_line_eV": 1.03, "relaxation_energy_eV": 0.3, "mean_phonon_energy_meV": 28, "huang_rhys_factor": 10.7, "classical_barrier_to_nonradiative_capture_eV": 0.43, "emission_peak_if_radiative_eV": 0.72, "emission_width_at_300_K_eV": 0.31}}, "ground_state": {"method": "r²SCAN+rVV10", "program": "our DFT code", "energy_above_hull_meV_per_atom": 0, "magnetic_order": "none"}, "notes_on_the_results": {"notes": ["Aligned by the mean electrostatic potential, HSE06's valence-band top lies 0.28 eV below r²SCAN+rVV10's, and its conduction-band bottom 0.11 eV above r²SCAN+rVV10's, whose gap is 1.40 eV with the supercell's settings. Unless it is said below, a deep level stays put while those edges move, so its depth changes by that edge's shift.", "The level (0/−1) isn't given: a further hole may well be held like the one before it, but this method can't show how deeply. At the level (−1/−2) the hole is localised on a single P (one with 3 Ba and 3 Mg neighbours). Its energy is taken from the orbital that it empties, in the distorted cell with that orbital filled, since r²SCAN would spread it out, and moves with the valence-band top from r²SCAN to HSE06.", "At a charge of −2, its 4 nearest P (at first 2.63 Å away) move about 0.2 Å outwards, and its 3 nearest Mg (at first 3.13 Å away) move about 0.25 Å inwards. At a charge of +3, with one unpaired electron, one P atom nearby moves 2.7 Å, into the empty site, and then has 3 P at 2.29 to 2.33 Å. At a charge of +4, one P atom nearby moves 2.7 Å, into the empty site, and then has 3 P at 2.29 Å. At a charge of −1 the defect has the localised hole. 52% of its orbital is on one P, with 10% on another P, 4.4 Å away. The first P's 3 bonds to Mg, of 2.56 Å, lengthen by 0.05 Å, and its 3 bonds to Ba, of 3.19 Å, lengthen by between 0.05 and 0.12 Å.", "At a charge of +2 it or the atoms near it can rearrange, but the best such structure that was found misses being stable by 0.22 eV where it comes nearest: one P atom nearby moves 2.5 Å, into the empty site, and then has 2 P at 2.26 Å.", "At a charge of −1 the defect can capture an electron from the conduction-band bottom, which frees 1.03 eV. The atoms then move, by 2.1 amu^½ Å in mass-weighted distance, and give 0.30 eV to phonons, so the emission peaks at 0.72 eV. Of that relaxation, 0.10 eV is the correction for the cell's size, mostly for the ions' polarisation beyond it. The motion and its forces are only those within the cell. By the forces that set off that motion, the phonons' mean energy is 28 meV, and so the Huang–Rhys factor is 11. That makes the band 0.22 eV wide at half its height in the cold, and 0.31 eV at 300 K. The two states' parabolas cross 0.43 eV up, which is the classical barrier to capture without light. Any error in HSE06's gap passes into these energies. Stiff modes rule the phonons' mean energy, so the Huang–Rhys factor is a lower bound. In our tests in GaN, this method's emission peaks were 0.15 to 0.9 eV too low.", "These further numbers aren't settled. By r²SCAN+rVV10's own states, at +4, +3, +2, +1, 0, −1 and −2, without the trapped one, the metastable (0/−1) lies 0.18 eV above the valence-band top, and (+3/−2) lies 0.50 eV above the valence-band top. A carrier in a wide orbital is counted from its band edge there, and moves with it from r²SCAN to HSE06. The energy of so spread a hole depends on the cell. At its one k-point, the perfect crystal's highest filled level lies 0.26 eV below the valence-band top.", "The closed shell at a charge of +2 came out unstable beside a stable open one, from whose structure it wasn't started. So a lower form or spin of it may have been missed, and its energy and levels aren't settled. Whether a charge more positive than 0 is stable isn't known, since that turns on an energy that this method can't give.", "These numbers aren't settled, and are only for information. The charges that came out stable are +4, +3, −1 and −2. With the Fermi level at the valence-band top, the formation energy came out at 1.24 eV at a charge of +4, 1.49 eV at +3, 2.15 eV at +2, 3.00 eV at +1 and 3.21 eV or less at 0. A bound isn't a run's energy, but that of the next charge with a weakly bound carrier added. Counted from the valence-band top, the runs put the level (+4/+3) at 0.25 eV and the level (+3/−1) at 0.44 eV.", "At a charge of +3 and +4 it has in effect become P on Mg's site beside a vacancy of P. No barrier to that change was calculated, so a plain vacancy may persist, with other levels. Only the nearest neighbours are listed, so longer bonds may be left out."]}, "run_times": {"this_property": ["Our DFT code, r²SCAN single point, 2 runs (5 atoms): 5 s (81 k-points) and 7 s (375 k-points) on 4 vCPUs (AMD EPYC).", "Our DFT code, r²SCAN single point with band energies, 4 runs (5 atoms): from 4 s (81 k-points, bands at 12 k-points) to 7 s (81 k-points, bands at 68 k-points) on 4 vCPUs (AMD EPYC), summing to 23 s.", "Our DFT code, HSE06 single point (5 atoms, 144 k-points): 18 s on 16 vCPUs (AMD EPYC).", "Our DFT code, r²SCAN DFPT Γ-point phonons, permittivity and Born charges with their ground state (5 atoms, 144 k-points, further k-points of its own for the field's response): 20 s on 16 vCPUs (AMD EPYC).", "pydefect, finite-size charge corrections, 39 runs: 2 to 5 s each on 4 vCPUs, summing to 1.7 min.", "Its runs, timed or not, include those on the perfect crystal, and any on an element, but not those behind its hull of competing phases."]}}